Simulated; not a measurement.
{"formula": "NbP", "space_group": "I4_1md", "property": "lattice thermal conductivity", "of": {"temperature_K": 600}, "method": {"name": "the phonons' Boltzmann equation with three-phonon, four-phonon and isotope scattering but none by electrons, and wave-like tunnelling between branches, on forces from r²SCAN", "program": "The DFT code, phono3py 4.13 and FourPhonon 1.3, with our own scripts for the force constants", "known_error": "In our test of r²SCAN near 300 K on 44 crystals that are bonded in three dimensions, it lay typically 13% above single crystals' measured values and 50% above polycrystals', and one in ten was off by a factor of 2. None of those was a metal or a magnet, or held hydrogen."}, "notes": ["The conductivity is a mean over directions, for the perfect lattice as it is at 0 K, whether or not that survives to this temperature.", "The force constants were fitted to the forces in 128 randomly displaced supercells, without the long-range forces of Born charges, which need a gap.", "In r²SCAN the crystal has no gap, or one of under 0.1 eV. Heat that electrons carry, which is most of a good metal's, is left out, and so is their scattering of phonons. In our test, InAs, InSb and black phosphorus, whose calculated gaps are under 0.1 eV, came within 13% of their measured conductivities. Cu, TiC and θ-TaN came within 15% of the lattice's part in published calculations that have that scattering, but W was 4 times as high. Al was about 2 to 3.5 times as high as published even without it.", "The strongest bonds set the cubic forces' share, which says little of a loosely held atom.", "The carriers' medians are weighted by the heat that each mode carries, and that of the free path needn't be the product of the other two. These medians follow whichever modes still carry the heat, so more scattering can raise them.", "Branches are counted from the lowest at each wavevector.", "The phonons' mesh has 3,610 wavevectors, and a listed mode's share of the heat is that of all its equivalent wavevectors together. The modes nearest Γ also stand for the longer waves that the mesh misses, so their shares, and those of the lowest frequencies, depend on the mesh.", "Tunnelling between branches is in the conductivity, and is left out of the shares of the heat and of the medians. Tunnelling isn't calculated again for any figure in grains, with one isotope or without four-phonon scattering.", "The grains' walls are taken to scatter every phonon.", "The heat capacity and the diffusivity too are the vibrations' alone.", "The supercells' electrons are smeared by 0.2 eV, which weakens any anomaly that comes from the Fermi surface.", "Wavevectors q are in the reciprocal axes of the conventional cell."], "caution": "The crystal's structure or ground state is in some doubt; see the notes after the results.", "structure": {"cell": {"a": 3.34, "c": 11.448}, "sites": [["Nb", "4a", 0, 0, 0], ["P", "4a", 0, 0, 0.4171]], "relaxed_in": "r²SCAN", "starting_structure": "a calculated one from the Materials Project"}, "values": {"conductivity_W_per_m_K": 24, "conductivity_by_axis_W_per_m_K": {"a": 26, "b": 26, "c": 18}, "isotopically_pure_conductivity_W_per_m_K": 24, "conductivity_in_100_nm_grains_W_per_m_K": 14, "lattice_thermal_diffusivity_mm2_per_s": 9.4, "isochoric_heat_capacity_MJ_per_m3_K": 2.5, "heat_carriers": {"median_free_path_nm": 64, "median_speed_km_per_s": 3.9, "median_lifetime_ps": 14, "percent_of_heat_capacity_that_carries_half_the_heat": 2.1}, "frequency_below_which_heat_is_carried_cm-1": {"50%": 108, "90%": 202}, "percent_of_heat_by_frequency_cm-1": {"0 to 50": 13, "50 to 75": 13, "75 to 100": 19, "100 to 125": 15, "125 to 150": 10, "150 to 175": 11, "175 to 200": 8, "200 to 225": 6, "over 225": 4}, "percent_of_heat_by_branch": {"1": 35, "2": 19, "3": 32, "4": 5, "5": 3, "6": 2, "7 to 12": 3}, "modes_that_carry_the_most_heat": [{"branch": 3, "at": "q = (1/19, 0, 0)", "equivalent_wavevectors": 4, "frequency_cm-1": 39, "speed_km_per_s": 7.3, "lifetime_ps": 130, "percent_of_heat": 3.9}, {"branch": 3, "at": "q = (1/19, 0, 1/5)", "equivalent_wavevectors": 8, "frequency_cm-1": 56, "speed_km_per_s": 7.0, "lifetime_ps": 57, "percent_of_heat": 2.8}, {"branch": 3, "at": "q = (0, 0, 1/5)", "equivalent_wavevectors": 2, "frequency_cm-1": 39, "speed_km_per_s": 6.6, "lifetime_ps": 160, "percent_of_heat": 2.1}, {"branch": 1, "at": "q = (1/19, 0, 1/5)", "equivalent_wavevectors": 8, "frequency_cm-1": 31, "speed_km_per_s": 3.9, "lifetime_ps": 130, "percent_of_heat": 1.9}, {"branch": 3, "at": "q = (2/19, 0, 1/5)", "equivalent_wavevectors": 8, "frequency_cm-1": 87, "speed_km_per_s": 6.9, "lifetime_ps": 47, "percent_of_heat": 1.7}, {"branch": 3, "at": "q = (2/19, 0, 0)", "equivalent_wavevectors": 4, "frequency_cm-1": 77, "speed_km_per_s": 7.0, "lifetime_ps": 70, "percent_of_heat": 1.4}, {"branch": 3, "at": "q = (1/19, 0, 2/5)", "equivalent_wavevectors": 8, "frequency_cm-1": 86, "speed_km_per_s": 6.3, "lifetime_ps": 44, "percent_of_heat": 1.4}, {"branch": 1, "at": "q = (2/19, 1/19, 1/5)", "equivalent_wavevectors": 16, "frequency_cm-1": 53, "speed_km_per_s": 4.0, "lifetime_ps": 44, "percent_of_heat": 1.1}], "heat_capacity_weighted_anharmonic_linewidth_percent_of_frequency": 0.53, "cubic_forces_at_classical_thermal_displacements_percent_of_harmonic": 18, "four_phonon_percent_of_heat_carrying_phonons_scattering": 4, "tunnelling_percent_of_conductivity": 1}, "ground_state": {"method": "r²SCAN", "program": "dft", "energy_above_hull_meV_per_atom": 0, "magnetic_order": "none"}, "notes_on_the_results": {"notes": ["The conductivity would be 5% higher without four-phonon scattering, and 1% lower in the relaxation-time approximation.", "Our own correction for the longest sound waves, which phono3py's mesh samples poorly, gives 7% of the conductivity.", "A separate calculation of its harmonic spectrum, by frozen waves, found no imaginary mode at its own wavevectors.", "The remaining notes are on the crystal's structure and ground state.", "The ground state's bands, in r²SCAN, touch or overlap only slightly, and that functional can close a real gap."]}, "run_times": {"this_property": ["Drawing of randomly displaced supercells: 1 s on 4 vCPUs (Intel Xeon).", "r²SCAN single point, 114 runs: from 8 s (20 atoms, 48 k-points) to 55 s (32 atoms, 100 k-points) on 16 vCPUs, summing to 34 min.", "r²SCAN single point, 18 runs (16 atoms): from 11 s (4×4×4 k-mesh) to 58 s (72 k-points) on 4 vCPUs, summing to 10 min.", "phono3py and FourPhonon, phonon Boltzmann transport with three-phonon scattering and randomly sampled four-phonon processes, after a fit of force constants to given forces (4 atoms, 3,610 three-phonon q-points): 2.6 min on 16 vCPUs (Intel Xeon).", "Together these used 10 vCPU-hours."]}}